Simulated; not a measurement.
{"formula": "Rb2Ba3I8", "space_group": "C2/m", "property": "orbital make-up of the electronic states", "method": {"name": "r²SCAN+rVV10, with Löwdin's projections of the states", "program": "our DFT code", "known_error": "In our tests on 61 crystals, our DFT code and VASP agreed within 0.05 eV on a centre and 1 point on a share nine times in ten, but another choice of orbitals often changes a share by 10 to 60% of itself, and typically moves a centre by 0.1 eV, or by 0.3 for an early metal's d and 0.7 for a metal's p."}, "notes": ["Our DFT code projects the states on free atoms' orbitals, made orthogonal by Löwdin's method, and our own script averages over energy, so counts and shares are approximate.", "A shell's centre is the mean energy of the middle 80% of its filled states, over all its element's atoms, and its marks are the means around their 10% and 90% points. Its count includes its share of the bonds, so a formally empty shell has one too.", "Energies are from the valence-band top, and states are counted down to −17 eV. A shell may have gaps between its marks, so its centre is a mean and needn't be a level. Weight in a distant band can pull a mark far out, and the centre too.", "The shares of the highest filled and the lowest empty state are means over any states that are degenerate with them. Those within 0.3 eV can differ, since a flatter band nearby can outweigh that state.", "The rest of the states lies in shells that aren't named, such as most elements' outer s, or in no orbital, as between the atoms. Most metals' empty p shells aren't projected on, so their neighbours' counts and shares take in part of that weight.", "The empty d shell of Ba is projected on for the shares, and not for the counts.", "The d shell of Ba is wide enough to take in part of the neighbours' states, so its weight in the filled states can be too high.", "These states are calculated without spin–orbit coupling, which would split Ba 5p, I 5p and Rb 4p.", "The remaining notes are on the crystal's structure and ground state.", "The gap of a halide in r²SCAN+rVV10 is typically 25 to 35% too narrow, by our tests.", "With spin–orbit coupling a gap in r²SCAN+rVV10 is usually too narrow, so it needn't be nearer the real one than the gap without."], "structure": {"cell": {"a": 17.814, "b": 10.119, "c": 8.564, "beta": 109.69}, "sites": [["Rb", "4i", 0.267, 0, 0.8428], ["Ba", "2a", 0, 0, 0], ["Ba", "4h", 0, 0.261, 0.5], ["I", "4i", 0.1108, 0, 0.418], ["I", "4i", 0.378, 0, 0.5556], ["I", "8j", 0.1176, 0.2312, 0.9072]], "relaxed_in": "r²SCAN+rVV10", "starting_structure": "a calculated one from the Alexandria database"}, "values": {"filled_shells": {"Rb 4p": {"electrons_per_atom": 6.0, "centre_eV": -9.54, "lower_mark_eV": -9.7, "upper_mark_eV": -9.5}, "Ba 5p": {"electrons_per_atom": 6.0, "centre_eV": -11.83, "lower_mark_eV": -12.2, "upper_mark_eV": -10.8}, "I 5p": {"electrons_per_atom": 5.8, "centre_eV": -0.7, "lower_mark_eV": -1.3, "upper_mark_eV": -0.2}}, "shares_within_0.3_eV_of_the_valence_band_top_percent": {"I 5p": 97, "Ba 5d": 2, "the rest": 1}, "shares_within_0.3_eV_of_the_conduction_band_bottom_percent": {"Ba 5d": 83, "I 5p": 6, "the rest": 11}, "shares_of_the_highest_filled_state_percent": {"I 5p": 98, "Ba 5d": 1, "the rest": 1}, "shares_of_the_lowest_empty_state_percent": {"Ba 5d": 87, "I 5p": 4, "the rest": 9}}, "ground_state": {"method": "r²SCAN+rVV10", "program": "our DFT code", "energy_above_hull_meV_per_atom": 98, "magnetic_order": "none"}, "notes_on_the_results": {"notes": ["The highest energy at which Rb 4p holds most of the states is −9.43 eV, and the next band begins 7.80 eV above that. The highest energy at which Ba 5p holds most of the states is −11.68 eV, and the next band begins 0.60 eV above that."]}, "run_times": {"this_property": ["Our DFT code, r²SCAN+rVV10 single point with density of states, 2 runs (13 atoms, 3×3×3 k-mesh, 7×7×7 k-mesh for the density of states): 1.7 to 1.8 min each on 16 vCPUs (Intel Xeon).", "Of these, the runs added for the analysis of the shells (methods run: r²SCAN+rVV10) used 27 vCPU-minutes.", "Of these, the runs added for the analysis of the band edges (methods run: r²SCAN+rVV10) used 28 vCPU-minutes.", "A calculation may also rest on runs that weren't added for it."]}}